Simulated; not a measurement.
{"formula": "Te", "space_group": "P3_121", "property": "a dopant's or impurity's charge states, levels and formation energy", "of": {"defect": "Si on Te's site"}, "series": ["Guests on Te's site in Te (P3_121)", "Si on Te's site in different crystals"], "results": {"r²SCAN+rVV10": {"method": {"name": "r²SCAN+rVV10 supercell at one k-point, searched from several starting structures in PBEsol, corrected for its size, and set against HSE06's band edges", "program": "VASP 6.6.1 for the supercells and the alignment of the band edges, and our DFT code for the host's permittivities, gap in HSE06 and competing phases, with our own scripts for the search, the relaxations and the size correction", "known_error": "As it's run here, against 16 measured levels of s and p elements on a site (12 in Si or Ge), this method was 0.09 eV off on average, or 7% of the gap (34% at worst), where guessing mid-gap is 31% off. That passed our mark. It gave no value for 2 more. For impurities of all sorts it missed our pass mark in Ge, since it lacked over a fifth of the levels and it often mistook the change from one guest to another: 29 levels were 24% of the gap off on average, and mostly too high. The tests of the method as it's run here weren't blind: the calculation, and our rules for which values count, were refined after results on those cases had been seen, though nothing was fitted to them. Formation energies were checked only for 8 interstitial 3d metals in Si, and were 0.43 eV (16%) from measured ones on average, and mostly too low.", "formation_energies": "They are VASP's, all raised by 0.03 eV, which is our DFT code's difference from it on single points at a charge of −2, each with its own elements. That is because VASP's PAW files here are lighter."}, "values": {"host_band_gap_in_HSE06_eV": 0.61, "stable_charges": [0, -2], "further_charges_may_be_stable": true, "transition_levels": [{"charges": "0/-2", "below_conduction_band_eV": 0.52}], "growth_for_these_energies": {"favours_the_defect": "most", "chemical_potentials_from_elements_at_0_K_eV": {"Si": -0.24, "Te": 0.0}, "in_equilibrium_with": ["solid SiTe₂ (structure by analogy)"]}}, "bader_charges": {"method": "Bader's partition of r²SCAN+rVV10's density in our DFT code, on VASP's structures and spins, in units of e. They are usually much smaller than formal charges.", "by_the_cell's_charge": {"0": {"guest": 0.42, "atom_that_it_replaces": 0.02, "nearest_neighbours": [{"element": "Te", "count": 3, "mean_charge": -0.15, "in_the_perfect_crystal": -0.01}]}, "−2": {"guest": 0.38, "atom_that_it_replaces": 0.02, "nearest_neighbours": [{"element": "Te", "count": 4, "mean_charge": -0.17, "in_the_perfect_crystal": -0.01}]}}}, "second_code": {"method": "Our DFT code repeated the stable states in r²SCAN+rVV10 as single points on VASP's structures and spins, with its own PAW files and its own energies of the elements. It then searched each for a lower electronic state, with the spin free and the atoms held. The structures, the band edges, any change in a larger supercell and any hydrogen-like estimate are taken from the first calculation, so those aren't checked.", "formation_energy_from_the_elements_in_mid_gap": {"difference_as_percent": 2.7}, "search_by_charge": {"0": "It found no state more than 0.05 eV lower.", "−2": "It found no state more than 0.05 eV lower."}}}, "HSE06": {"method": {"name": "HSE06 supercell at one k-point, with the atoms relaxed from where r²SCAN+rVV10 left them after a search in PBEsol, and corrected for its size", "program": "Our DFT code, after the semilocal runs in VASP 6.6.1, with our own scripts for the search, the relaxations and the size correction", "known_error": "As it's run here, against 18 measured levels of s and p elements on a site (13 in Si or Ge), this method was 0.08 eV off on average, or 9% of the gap (36% at worst), and mostly too high, where guessing mid-gap is 32% off. That passed our mark. For impurities of all sorts it missed our pass mark in Ge, since it lacked over a fifth of the levels and it often mistook the change from one guest to another: 30 levels were 24% of the gap off on average, and mostly too high. The tests of the method as it's run here weren't blind: the calculation, and our rules for which values count, were refined after results on those cases had been seen, though nothing was fitted to them."}, "values": {"host_band_gap_eV": 0.61, "stable_charges": [0, -2], "further_charges_may_be_stable": true, "transition_levels": [{"charges": "0/-2", "below_conduction_band_eV": 0.52}]}}, "DD-RSH-CAM": {"method": {"name": "DD-RSH-CAM supercell at one k-point, with the atoms relaxed from where r²SCAN+rVV10 left them after a search in PBEsol, and corrected for its size", "program": "Our DFT code, after the semilocal runs in VASP 6.6.1, with our own scripts for the search, the relaxations and the size correction", "known_error": "As it's run here, against 16 measured levels of s and p elements on a site (13 in Si or Ge), this method was 0.10 eV off on average, or 10% of the gap (42% at worst), and mostly too high, where guessing mid-gap is 31% off. That passed our mark. It gave no value for 2 more. For impurities of all sorts it missed our pass mark in Ge, since it lacked over a fifth of the levels and it often mistook the change from one guest to another: 30 levels were 23% of the gap off on average, and mostly too high. The tests of the method as it's run here weren't blind: the calculation, and our rules for which values count, were refined after results on those cases had been seen, though nothing was fitted to them."}, "values": {"host_band_gap_eV": 0.41, "stable_charges": [0, -1, -2], "further_charges_may_be_stable": true, "transition_levels": [{"charges": "0/-1", "rests_on": "a hydrogen-like model with r²SCAN's band mass", "above_valence_band_eV": 0.0, "below_conduction_band_eV": 0.41, "kind": "shallow acceptor"}, {"charges": "-1/-2", "rests_on": "a hydrogen-like model with r²SCAN's band mass", "above_valence_band_eV": 0.0, "below_conduction_band_eV": 0.41, "kind": "shallow acceptor"}]}}}, "formation_energy_from_the_elements_in_mid_gap": {"about": "The guest comes from its element at 0 K, and any atom that it replaces returns to its own, so no compound limits their chemical potentials. The Fermi level is in the middle of HSE06's gap, and each method has its own lowest charge there. The elements have r²SCAN's structures and magnetic orders in each method, but for weak moments and moves worth under 0.05 eV, and any change that r²SCAN found in a larger supercell is added in each. Unless it's noted otherwise, the r²SCAN and rev-vdW-DF2 values are VASP's, shifted by our DFT code's difference from it on single points in r²SCAN. The HSE06 value comes from the same code and supercells as its levels, with no dispersion forces. The rev-vdW-DF2 value comes from single points in VASP on r²SCAN's structures and spins, at each charge within 0.5 eV of the lowest in r²SCAN. HSE06's and rev-vdW-DF2's formation energies haven't been checked against measurements.", "r²SCAN+rVV10": {"program": "VASP, shifted towards our DFT code", "charge": -2}, "HSE06": {"program": "our DFT code", "charge": -2}, "rev-vdW-DF2": {"program": "VASP, shifted towards our DFT code", "charge": -2}}, "explaining_quantities": {"about": "These are for the first supercell, and the charges that came out stable, except those whose energy is only an estimate. Each functional relaxes from the last one's structure, and stops once it's predicted to gain under 8 meV more (16 in r²SCAN, after its first step), so distances may be a few hundredths of an Å off its own minimum, or still the last one's. One k-point can split bonds that should be equal, by as much as 6% for a soft centre in a narrow gap, and so a splitting of that size doesn't show a real distortion. A guest's move off its site may be false too. Orbitals are Kohn–Sham ones at the supercell's one k-point, which misses the band edges, and count from that functional's own valence-band top with no correction for the cell's charge, so they aren't transition levels. The nearest atoms needn't all be bonded.", "host_band_edges_on_r²SCAN+rVV10's_structure_with_the_mean_potentials_aligned": {"r²SCAN+rVV10": {"valence_band_top_eV": 0.0, "conduction_band_bottom_eV": 0.29}, "HSE06": {"valence_band_top_eV": -0.22, "conduction_band_bottom_eV": 0.39}}, "host_static_permittivity_in_r²SCAN_principal_values": [36.9, 36.9, 52.2], "r²SCAN+rVV10": {"moments_and_shares": "within VASP's atomic spheres", "nearest_atoms_of_the_replaced_atom_Å": {"Te": [2.82, 2.87, 3.46, 3.48, 3.5, 3.5]}, "by_charge": {"0": {"nearest_atoms_Å": {"Te": [2.57, 2.59, 2.71, 3.3, 3.61, 3.93]}, "guest_off_its_site_Å": 0.5, "largest_move_of_a_host_atom_Å": 0.51, "the_cell's_moment_μB": 0, "highest_filled_orbital": {"eV": -0.32, "percent_on_the_guest": 1}, "lowest_empty_orbital": {"percent_on_the_guest": 15}}, "-2": {"nearest_atoms_Å": {"Te": [2.65, 2.67, 2.84, 2.85, 3.41, 3.44]}, "largest_move_of_a_host_atom_Å": 0.62, "the_cell's_moment_μB": 0, "highest_filled_orbital": {"eV": -0.2, "percent_on_the_guest": 6}, "lowest_empty_orbital": {"eV": 0.67, "percent_on_the_guest": 2}}}}, "HSE06": {"moments_and_shares": "Hirshfeld's and Voronoi's, in our DFT code", "nearest_atoms_of_the_replaced_atom_Å": {"Te": [2.79, 2.83]}, "by_charge": {"0": {"nearest_atoms_Å": {"Te": [2.53, 2.53, 2.68, 2.81]}, "guest_off_its_site_Å": 0.8, "largest_move_of_a_host_atom_Å": 1.0, "the_cell's_moment_μB": 0, "highest_filled_orbital": {"eV": -0.3, "percent_on_the_guest": 3}, "lowest_empty_orbital": {"eV": 0.88, "percent_on_the_guest": 5}}, "-2": {"nearest_atoms_Å": {"Te": [2.65, 2.67, 2.76, 2.77]}, "largest_move_of_a_host_atom_Å": 0.75, "the_cell's_moment_μB": 0, "highest_filled_orbital": {"eV": -0.2, "percent_on_the_guest": 8}, "lowest_empty_orbital": {"eV": 1.15, "percent_on_the_guest": 3}}}}, "DD-RSH-CAM": {"moments_and_shares": "Hirshfeld's and Voronoi's, in our DFT code", "nearest_atoms_of_the_replaced_atom_Å": {"Te": [2.81, 2.86, 3.47, 3.49, 3.51, 3.51]}, "by_charge": {"-2": {"nearest_atoms_Å": {"Te": [2.64, 2.67, 2.83, 2.84, 3.41, 3.44]}, "guest_off_its_site_Å": 0.1, "largest_move_of_a_host_atom_Å": 0.65, "the_cell's_moment_μB": 0, "highest_filled_orbital": {"eV": -0.21, "percent_on_the_guest": 8}, "lowest_empty_orbital": {"eV": 0.85, "percent_on_the_guest": 3}}}}}, "structure": {"host": {"relaxed_in": "r²SCAN+rVV10", "relaxed_by": "our DFT code", "cell": {"a": 4.472, "c": 5.946}, "sites": [["Te", "3a", 0.2642, 0, "1/3"]], "starting_structure": "a measured one from the Crystallography Open Database"}, "defect_in_r²SCAN+rVV10": {"supercell_vectors_Å": [[-13.417, 0.0, 0.0], [-6.708, -11.619, 0.0], [-6.708, 3.873, 11.891]], "the_16_nearest_atoms_from_the_guest_by_charge_Å": {"0": [["Te", -1.65, -1.29, -1.49], ["Te", -1.4, 0.48, 2.13], ["Te", 0.37, 2.27, -1.43], ["Te", 2.59, -1.39, -1.5], ["Te", 2.69, 0.66, 2.32], ["Te", 0.43, -3.16, 2.3], ["Te", -1.76, 0.7, -3.61], ["Te", 2.19, 3.5, 0.43], ["Te", -2.3, 3.6, 0.37], ["Te", 4.47, -0.33, 0.41], ["Te", 2.66, 0.69, -3.6], ["Te", -4.51, -0.33, 0.37], ["Te", 2.19, -4.2, 0.38], ["Te", 0.42, -3.15, -3.61], ["Te", -2.34, -4.25, 0.36], ["Te", -1.78, -1.45, 4.37]], "-2": [["Te", -1.66, 0.99, 1.8], ["Te", -1.66, -1.03, -1.82], ["Te", 0.33, 2.3, -1.63], ["Te", 0.38, -2.34, 1.58], ["Te", 2.62, 1.04, 1.91], ["Te", 2.59, -1.07, -2.01], ["Te", 2.13, -3.75, -0.1], ["Te", 2.11, 3.76, 0.04], ["Te", 4.37, 0.0, -0.03], ["Te", -1.81, -1.03, 3.93], ["Te", -4.45, 0.0, -0.01], ["Te", -1.79, 0.97, -3.96], ["Te", -2.35, 3.93, 0.03], ["Te", -2.35, -3.94, -0.05], ["Te", 2.57, -1.09, 3.92], ["Te", 0.35, 2.73, 3.97]]}}}, "notes": {"on all the methods": ["Charges from 0 to −2 were calculated, in a supercell of 54 atoms whose images lie 13.4 Å apart. There, at one mean-value k-point, away from Γ, VASP relaxed 34 defect structures with PBEsol, and then, with r²SCAN+rVV10, the best at each charge that the defect held. A relaxation stops, often at its first step in the second functional, once it is predicted to gain under 4 meV more in the first or 8 meV in the second (16 after its first step), and that gain is counted. One that runs out of steps may have up to 50 meV left. The size correction (after Kumagai and Oba) uses a static permittivity of 37 to 52 by axis. Across a direct gap of only 0.37 eV that permittivity may be too large, and so the correction too small. It may also be unconverged. Of the structures in PBEsol, 20 began from random distortions, at charges of 0, −1 and −2, and one of these came to no usable end. Where PBEsol left other forms near the best there, the lowest few were relaxed in r²SCAN+rVV10 too. Last, three in PBEsol began from the best structure of a nearby charge. That stage found no clearly lower state that is counted.", "With r²SCAN+rVV10, VASP also ran the states that are stable or nearly so in a larger supercell, of 117 atoms whose images lie 17.2 Å apart, but at a charge of 0, a carrier that was held in the first cell didn't stay localised there by our test, which can be too strict. So they all keep the first cell's energies, of which that state's is less sure than usual.", "No run was made at a positive charge, since the search stops where PBEsol shows no level of the defect's own for more holes, so such a state isn't ruled out.", "Only the nearest neighbours are listed, so longer bonds may be left out.", "Every value leaves out spin–orbit coupling, which in r²SCAN+rVV10 narrows the host's gap by 0.18 eV (56%).", "The host was relaxed with its symmetry kept. On a coarser k-mesh that both codes took, VASP's gap with the supercell's PAW files differs from our DFT code's in HSE06 by −0.056 eV (−9.1%), and in DD-RSH-CAM by −0.037 eV (−9.0%). The conduction-band bottom is set by our DFT code's gap, so depths below it from VASP's cells would change by as much against VASP's own.", "DD-RSH-CAM's share of exact exchange comes from the electronic permittivity in r²SCAN, and wasn't made self-consistent. Fitted to the screening in the random-phase approximation on r²SCAN's bands, its inverse range is 1.17 Å⁻¹.", "Spin–orbit coupling closes the host's gap in r²SCAN, or nearly does, and may invert its bands, so that gap's change may understate how far the edges move.", "The search can still miss a lower structure. In 91 settled defects of a random sample, twelve further random starting structures at each charge that they held lowered the least energy at some Fermi level by over 0.1 eV in 11, in r²SCAN's first supercell. The median of those falls was 0.4 eV (17% of the gap), and the largest 1.9 eV. Counting unstable charges too, 27 of 424 states fell by over 0.1 eV. This record's values include no such further random structures.", "These energies are the first supercell's alone, at one k-point. ", "To scale any error here, 0.1 eV is 16% of this crystal's gap in HSE06. The tests and other runs of ours that the methods' notes cite mostly used earlier builds of the programs."], "on r²SCAN+rVV10": ["Aligned by the mean electrostatic potential, HSE06's valence-band top lies 0.22 eV below r²SCAN+rVV10's, and its conduction-band bottom 0.10 eV above r²SCAN+rVV10's, whose gap is 0.29 eV with the supercell's settings. Unless it is said below, a deep level stays put while those edges move, so its depth changes by that edge's shift.", "The level (0/−2) takes more than one electron at once, but there the charge −1 lies 0.08 eV higher by a hydrogen-like estimate, so near that a negative U isn't shown.", "At a charge of −2, it has 4 Te at 2.65 to 2.85 Å, where Te had 2 Te at 2.85 Å. At a charge of 0, it has 3 Te at 2.57 to 2.71 Å, where Te had 2 Te at 2.85 Å, and lies 0.5 Å off the site.", "The chemical potentials rest on energies at 0 K in r²SCAN+rVV10, by our DFT code, of the elements, the host and any competing phases, each relaxed within its symmetry and searched for lower magnetic states in small cells. Those phases were picked from lists of known and predicted crystals by earlier calculations and learned potentials' estimates, so one may have been missed. Unmeasured cells that seem to be only the host with a little of the guest weren't counted."], "on HSE06": ["Our DFT code then relaxed the perfect cell and three of the defect's structures in HSE06, on the same lattice but without dispersion forces. The perfect cell's atoms moved by up to 0.03 Å, which gained 0.22 eV, and the defect's structures were given the same moves beforehand. The valence-band top and the gap of 0.61 eV are HSE06's by our DFT code for the crystal's own cell, whose atoms were relaxed likewise, but on a k-mesh and with its symmetry kept. That hardly changed the gap.", "At each structure's end our DFT code searched for a lower electronic state, with the net spin free. The atoms were held in that search, so it can miss a state that is lower only once they have moved. For the states that count it found none more than 0.03 eV lower.", "As the Fermi level rises through the gap, the defect's charge goes from 0 to −2. (0/−2) lies 0.09 eV above the valence-band top and 0.52 eV below the conduction-band bottom. It takes more than one electron at once, but there the charge −1 lies 0.07 eV higher, so near that a negative U isn't shown. No positive state was found to be stable in the gap.", "Counting from the valence-band top, the study from r²SCAN+rVV10's energies, in the same gap, has (0/−2) at 0.09 eV.", "At a charge of −2, it has 4 Te at 2.65 to 2.77 Å, where Te had 2 Te at 2.81 Å, and 2 Te atoms have moved 0.7 Å towards the defect's site. At a charge of 0, it has 4 Te at 2.53 to 2.81 Å, where Te had 2 Te at 2.81 Å, and lies 0.8 Å off the site, and one Te atom has moved 1.0 Å towards the defect's site.", "The defect's own relaxation in HSE06 gained 0.16 eV at 0, 0.03 eV at −1 and 0.05 eV at −2.", "The following capture's numbers are only for information, and aren't settled, since one of its two states isn't counted as stable. At a charge of 0 the defect can capture an electron from the conduction-band bottom, which frees 0.46 eV. The atoms then move, by 16.1 amu^½ Å in mass-weighted distance, and give 0.69 eV to phonons, which is more than that, so it gives off no light. By the forces that set off that motion, the phonons' mean energy is 6 meV, and so the Huang–Rhys factor is 110. The two states' parabolas cross 0.02 eV up, which is the classical barrier to capture without light. Any error in HSE06's gap passes into these energies. This capture is at the level (0/−1), 0.15 eV above the valence-band top and 0.46 eV below the conduction-band bottom. That isn't among the levels above, since the state at a charge of −1 misses being stable by 0.07 eV where it comes nearest. In that state, with one unpaired electron and 48% of the atoms' spin on one Si and four Te, it has 4 Te at 2.62 to 2.91 Å, where Te had 2 Te at 2.81 Å."], "on DD-RSH-CAM": ["Our DFT code then relaxed the perfect cell and three of the defect's structures in DD-RSH-CAM, on the same lattice but without dispersion forces. The perfect cell's atoms moved by up to 0.01 Å, which gained 0.02 eV, and the defect's structures were given the same moves beforehand. The valence-band top and the gap of 0.41 eV are DD-RSH-CAM's by our DFT code for the crystal's own cell, whose atoms were relaxed likewise, but on a k-mesh and with its symmetry kept. That hardly changed the gap. DD-RSH-CAM's share of exact exchange falls from 100% at short range to 3% at long range, which is the inverse of the crystal's electronic permittivity, and is half way between at 0.4 Å.", "At each structure's end our DFT code searched for a lower electronic state, with the net spin free. The atoms were held in that search, so it can miss a state that is lower only once they have moved. For the states that count it found none more than 0.03 eV lower.", "As the Fermi level rises through the gap, the defect's charge goes from 0 to −1, then −2. (0/−1) is shallow: no deeper state of its hole was found, and a hydrogen-like model with a calculated band mass of 0.23 free-electron masses binds it by under 0.01 eV. (−1/−2) is shallow: no deeper state of its hole was found, and a hydrogen-like model with a calculated band mass of 0.23 free-electron masses binds it by under 0.01 eV. No positive state was found to be stable in the gap.", "Counting from the valence-band top, the study from r²SCAN+rVV10's energies, in HSE06's gap of 0.6 eV, has (0/−2) at 0.09 eV. That puts (0/−2) 0.52 eV below HSE06's conduction-band bottom.", "At a charge of −2, it has 4 Te at 2.64 to 2.84 Å, where Te had 2 Te at 2.84 Å.", "At a charge of 0 it can rearrange, but the best such structure that was found misses being stable by 0.04 eV where it comes nearest: it has 4 Te at 2.54 to 2.77 Å, where Te had 2 Te at 2.84 Å, and lies 0.8 Å off the site, and one Te atom has moved 1.0 Å towards the defect's site.", "The defect's own relaxation in DD-RSH-CAM gained 0.11 eV at 0, 0.01 eV at −1 and 0.02 eV at −2.", "A shallow level's depth isn't the hybrid's own, since the model takes the mass and permittivity that the study in r²SCAN used."]}, "run_times": ["HSE06 single point, with a search for lower states, in our DFT code, 2 runs (54 atoms): 252 to 365 s each on 8 vCPUs (AMD EPYC).", "HSE06 relaxation, with a search for lower states, in our DFT code, 4 runs (54 atoms): 160 to 1,077 s each on 8 vCPUs (AMD EPYC).", "HSE06 band edges of the host in our DFT code (3 atoms): 9 s on 16 vCPUs (AMD EPYC).", "HSE06 relaxation of the host's own cell in our DFT code (3 atoms): 12 s on 8 vCPUs (AMD EPYC).", "HSE06 band edges of the host in our DFT code (3 atoms): 63 s on 8 vCPUs (Intel Xeon).", "DD-RSH-CAM single point, with a search for lower states, in our DFT code (54 atoms): 243 s on 8 vCPUs (AMD EPYC).", "DD-RSH-CAM relaxation, with a search for lower states, in our DFT code, 4 runs (54 atoms): 185 to 1,363 s each on 8 vCPUs (AMD EPYC).", "DD-RSH-CAM band edges of the host in our DFT code (3 atoms): 8 s on 16 vCPUs (AMD EPYC).", "DD-RSH-CAM relaxation of the host's own cell in our DFT code (3 atoms): 31 s on 8 vCPUs (Intel Xeon).", "DD-RSH-CAM band edges of the host in our DFT code (3 atoms): 37 s on 8 vCPUs (AMD EPYC).", "HSE06 single point of a reference in our DFT code, 2 runs (2 to 3 atoms): 7 to 22 s each on 8 vCPUs (AMD EPYC).", "r²SCAN+rVV10 single point, with a search for lower states, in our DFT code, 3 runs (54 atoms): 67 to 224 s each on 8 vCPUs (AMD EPYC, Intel Xeon).", "r²SCAN+rVV10 single point of a reference in our DFT code, 2 runs (2 to 3 atoms): 11 to 13 s each on 8 vCPUs (Intel Xeon)."]}